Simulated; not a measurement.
{"formula": "Y2MgIr3Ga4", "space_group": "P-4m2", "property": "orbital make-up of the electronic states", "method": {"name": "r²SCAN, with Löwdin's projections of the states", "program": "our DFT code", "known_error": "In our tests on 61 crystals, our DFT code and VASP agreed within 0.05 eV on a centre and 1 point on a share nine times in ten, but another choice of orbitals often changes a share by 10 to 60% of itself, and typically moves a centre by 0.1 eV, or by 0.3 for an early metal's d and 0.7 for a metal's p."}, "notes": ["Our DFT code projects the states on free atoms' orbitals, made orthogonal by Löwdin's method, and our own script averages over energy, so counts and shares are approximate.", "A shell's centre is the mean energy of the middle 80% of its filled states, over all its element's atoms, and its marks are the means around their 10% and 90% points. Its count includes its share of the bonds, so a formally empty shell has one too.", "Energies are from the Fermi level, and states are counted down to −12 eV, or −17 for Y 4d, Ga 4s and Ga 4p. A shell may have gaps between its marks, so its centre is a mean and needn't be a level. Weight in a distant band can pull a mark far out, and the centre too.", "Densities of states are of both spins, and are converged to about 5%, except beside narrow peaks and in dips. Those at the Fermi level are averaged over about 0.1 eV, so beside a steep edge they take in its tail.", "The rest of the states lies in shells that aren't named, such as most elements' outer s, or in no orbital, as between the atoms. Most metals' empty p shells aren't projected on, so their neighbours' counts and shares take in part of that weight.", "The d shell of Y is wide enough to take in part of the neighbours' states, so its weight in the filled states and at the Fermi level can be too high.", "These states are calculated without spin–orbit coupling, which would split Ir 5d."], "values": {"filled_shells": {"Y 4d": {"electrons_per_atom": 1.9, "centre_eV": -2.78, "lower_mark_eV": -6.8, "upper_mark_eV": -0.4}, "Ir 5d": {"electrons_per_atom": 8.2, "centre_eV": -2.71, "lower_mark_eV": -4.5, "upper_mark_eV": -1.2}, "Ga 4s": {"electrons_per_atom": 1.2, "centre_eV": -7.16, "lower_mark_eV": -9.4, "upper_mark_eV": -2.9}, "Ga 4p": {"electrons_per_atom": 2.3, "centre_eV": -3.37, "lower_mark_eV": -6.9, "upper_mark_eV": -0.6}}, "states_at_the_fermi_level_per_eV_per_atom": 0.51, "mean_states_per_eV_per_atom_in_ranges_from_the_fermi_level": {"−1.5 to 0 eV": 0.48, "−0.3 to 0 eV": 0.48, "0 to 0.3 eV": 0.57, "0 to 1.5 eV": 0.5}, "shares_at_the_fermi_level_percent": {"Ga 4p": 34, "Ir 5d": 30, "Y 4d": 25, "Ga 4s": 3, "the rest": 8}, "states_at_the_fermi_level_per_eV_per_atom_of_its_element": {"Y 4d": 0.64, "Ir 5d": 0.51, "Ga 4s": 0.038, "Ga 4p": 0.43}}, "structure": {"cell": {"a": 4.019, "c": 11.317}, "sites": [["Y", "2g", 0, 0.5, 0.264], ["Mg", "1a", 0, 0, 0], ["Ir", "1b", 0.5, 0.5, 0], ["Ir", "2g", 0, 0.5, 0.6366], ["Ga", "1c", 0.5, 0.5, 0.5], ["Ga", "1d", 0, 0, 0.5], ["Ga", "2g", 0, 0.5, 0.8558]], "relaxed_in": "r²SCAN", "starting_structure": "a calculated one from the Alexandria database"}, "ground_state": {"method": "r²SCAN", "program": "our DFT code", "energy_above_hull_meV_per_atom": 91, "magnetic_order": "none"}, "notes_on_the_results": {"notes": ["Within 1.5 eV of the Fermi level the density of states, per eV and atom and averaged over about 0.1 eV, is highest (0.61) at +0.30 eV. Within 1.5 eV of the Fermi level it is lowest (0.29) at the upper end of that range."]}, "run_times": {"this_property": ["Our DFT code, r²SCAN single point with density of states (10 atoms, 324 k-points, 1,536-point k-mesh for the density of states): 49 s on 16 vCPUs (Intel Xeon)."]}}